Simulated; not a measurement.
{"formula": "SnGeS3", "space_group": "P2_1/c", "property": "relaxed structure and ground state", "method": {"name": "r²SCAN+D4", "program": "dft", "in_general": "The crystal is relaxed with density functional theory in a plane-wave PAW code, using r²SCAN+D4, with spin. That is r²SCAN, a meta-GGA functional, with the D4 correction for dispersion forces. DFT starts from a learned potential's guess (PET-MAD or PET-OMat) where that lies near the starting structure, and from the starting structure too where the guess goes far. A few collinear magnetic orders are tried wherever a moment survives, and the relaxation keeps the starting symmetry unless such an order lowers it. All this is at 0 K, for perfectly ordered crystals, without zero-point energy, spin–orbit coupling or a Hubbard U. D4 adds an attraction between pairs of atoms, whose strength goes by their elements, their numbers of neighbours and their estimated charges, and a term for triples. For many elements the pairs' strength can change abruptly with the number of neighbours, which put steps of up to 40 meV per atom in the energies of their measured crystals as we scaled the cells. Such steps turned up with Be, Na, Mg, K, Ca, Cr, Mn, Fe, Co, Ni, Rb, Sr, Tc, Ru, Pd, In, Sn, Cs, Ba, Eu, Re, Os, Tl and Pb, though seldom with some of them. Smaller ones, of up to about 7 meV per atom, also turned up with some of the other elements, most often Mo and W."}, "notes": ["The dispersion term of r²SCAN+D4 can change abruptly with an atom's number of neighbours. As we scaled measured crystals' cells, this put steps of up to 7 meV per atom in the energies of some with Sn. We didn't check this crystal or its elements' references for such a step. One could make its cell and energy wrong."], "values": {"volume_Å3_per_atom": 25.45, "density_g_per_cm3": 3.75, "formation_energy_eV_per_atom": -0.456, "band_gap_eV": 1.91, "least_direct_gap_eV": 1.96, "magnetic_order": "none"}, "structure": {"cell": {"a": 7.329, "b": 10.592, "c": 6.826, "beta": 106.09}, "sites": [["Sn", "4e", 0.133, 0.0618, 0.2844], ["Ge", "4e", 0.312, 0.7175, 0.4891], ["S", "4e", 0.0518, 0.6689, 0.9057], ["S", "4e", 0.2197, 0.5195, 0.4242], ["S", "4e", 0.4909, 0.2258, 0.6941]], "relaxed_in": "r²SCAN+D4", "starting_structure": "a measured one from the Crystallography Open Database", "before_relaxation": {"space_group": "P2_1/c", "cell": {"a": 7.27, "b": 10.197, "c": 6.846, "beta": 105.34}, "sites": [["Sn", "4e", 0.1247, 0.0815, 0.2738], ["Ge", "4e", 0.3189, 0.7084, 0.4967], ["S", "4e", 0.0519, 0.6783, 0.9191], ["S", "4e", 0.2241, 0.5054, 0.4132], ["S", "4e", 0.4874, 0.2158, 0.6856]]}}, "measured": ["Measured at an unlisted temperature: a = 7.270 Å, b = 10.197 Å, c = 6.846 Å and β = 105.34° (Sejkora et al., European Journal of Mineralogy, 2001; COD 9005509). The relaxed volume is 4.0% larger. In the measured cell, the relaxed fractional coordinates put every atom within 0.22 Å of its measured place."], "notes_on_the_results": {"notes": ["Relaxed SnGeS₃: space group P2_1/c, 20 atoms in the primitive cell, 25.45 Å³ per atom, 3.75 g/cm³", "Neighbours: Sn has 5 S at 2.62 to 3.27 Å [2 more S at 3.64 to 3.69 Å]. Ge has 4 S (1 at 2.19, 1 at 2.21 and 2 at 2.24 Å) [GeS₄ tetrahedron, angles 101 to 121°]. S1 has 1 Ge at 2.19 Å and 3 Sn (1 at 2.70, 1 at 3.03 and 1 at 3.27 Å). S2 has 1 Ge at 2.21 Å and 2 Sn at 2.62 and 2.84 Å. S3 has 2 Ge at 2.24 Å (102° apart). The shortest Ge–Ge distance is 3.48 Å and Sn–Ge 3.67 Å.", "The strongest bonds, judged by their lengths, form layers, and the shortest contact between those is Sn–S at 3.64 Å.", "DFT ends in this structure both from the starting structure and from a learned potential's guess.", "Formation energy: −0.456 eV per atom, from grey Sn (space group Fd-3m), Ge (space group Fd-3m) and orthorhombic S₈ (space group Fddd).", "Magnetism: no moments survive from a start with parallel spins.", "Band gap (r²SCAN+D4): 1.91 eV, indirect, from the zone-boundary point k = (0.5, 0, 0) to a point near k = (0.2, 0, −0.13). The least direct gap is 1.96 eV, at the zone-boundary point k = (0.5, 0, 0). Here k is in the reciprocal axes of the conventional cell."]}, "run_times": {"this_calculation": ["r²SCAN+D4 single point, 2 runs (20 atoms, 20 k-points, spin-polarised): 35 to 37 s each on 4 vCPUs (Intel Xeon).", "r²SCAN+D4 relaxation, 4 runs (20 atoms): from 7 s (12 k-points, 7 steps) to 16 s (20 k-points, 10 steps) on 16 vCPUs (AMD EPYC), summing to 44 s.", "r²SCAN+D4 single point with band energies, 2 runs (20 atoms, 20 k-points): 7 s (bands at 29 k-points) and 8 s (bands at 69 k-points) on 16 vCPUs (AMD EPYC).", "r²SCAN+D4 single point with band energies (20 atoms, 20 k-points, bands at 11 k-points): 11 s on 4 vCPUs (AMD EPYC).", "Together these used 21 vCPU-minutes."]}}